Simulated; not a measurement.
{"formula": "AuTiF6", "space_group": "C2/m", "property": "magnetic ordering temperature, exchange couplings and magnons", "method": {"name": "r²SCAN+U+rVV10 (U = 1.4 eV on Ti) fit to collinear orders' energies, with a classical Monte Carlo", "program": "The DFT code and UppASD 6.0.2", "known_error": "On oxides and fluorides with a U it was mostly too low, and came within a quarter of the measured ordering temperature for 7 of 9 in our first test but only 1 of 11 in a second, where it gave 0.1 to 2 times the measured one, and it was far too high for a ferromagnetic iodide."}, "notes": ["The couplings are from the energies of collinear orders, with the relaxed crystal held. 20 runs were made, in cells of up to 32 atoms. The k-meshes have 24 to 48 points.", "The Curie–Weiss temperature is much rougher than an ordering temperature, and can have the wrong sign where couplings compete.", "A coupling's neighbours are the number of such pairs that an atom of its first site has, on average.", "With the same couplings, quantum spins S would have mean-field and Curie–Weiss temperatures (S + 1)/S times as large as these classical ones.", "With a U the couplings and magnons may still be too strong. Classical spins order too low, which can hide that in the temperature.", "The values leave out spin–orbit coupling.", "The remaining notes are on the crystal's structure and ground state.", "With spin–orbit coupling a gap in r²SCAN+U+rVV10 is usually too narrow, so it needn't be nearer the real one than the gap without.", "r²SCAN+U+rVV10 can choose the wrong magnetic order, or give one to a crystal that really has none."], "caution": "Some of these results are doubtful; see the notes after them.", "values": {"neel_temperature_K": 19, "mean_field_temperature_K": 34, "curie_weiss_temperature_K": -32, "model_keeps_the_order": true, "magnon_bandwidth_meV": 18, "fastest_magnon_speed_km_per_s": 14, "mean_spins_with_what_they_induce_μB": {"Au": 1.0}, "chief_couplings": [{"pair": "Au–Au", "distance_Å": 5.1, "neighbours": 2, "spins": "opposed", "J_meV": -0.33}, {"pair": "Au–Au", "distance_Å": 5.71, "neighbours": 2, "spins": "parallel", "J_meV": 0.13}, {"pair": "Au–Au", "distance_Å": 7.65, "neighbours": 4, "spins": "opposed", "J_meV": -1.94}]}, "structure": {"cell": {"a": 8.039, "b": 5.709, "c": 5.096, "beta": 112.02}, "sites": [["Au", "2a", 0, 0, 0], ["Ti", "2d", 0, 0.5, 0.5], ["F", "4i", 0.279, 0, 0.5198], ["F", "8j", 0.0809, 0.2662, 0.7878]], "relaxed_in": "r²SCAN+U+rVV10 (U = 1.4 eV on Ti)", "starting_structure": "a calculated one from the Alexandria database"}, "ground_state": {"method": "r²SCAN+U+rVV10", "program": "dft", "energy_above_hull_meV_per_atom": 54, "magnetic_order": "antiferromagnetic"}, "notes_on_the_results": {"notes": ["They are fitted to E = −Σ J e·e over pairs of unit vectors, so a positive J favours parallel spins. There are 7 couplings, out to 8.0 Å, which take in those of longer bonds. Of the couplings, 4 are too small to tell from none, and taken as none. The fit misses the energies by 0.04 meV per spin, where those energies span 8.5 meV per spin.", "All of one atom's couplings add up to: Au +8.69 meV. In such a sum each counts as positive where it favours this order. In the model, parallel spins lie 8.4 meV per spin above this order, with the structure held.", "In the model this order is stable against every small turn, so no spiral, canting or other order lies lower.", "In one direction its order has next to no stiffness, since its layers or chains are hardly coupled or since couplings cancel, and a lone layer or chain of such spins never quite orders. So the Monte Carlo's figure is only an estimate: the temperature at which the order spreads across the finite sample that was simulated, or across one of its layers. Whether and where the real crystal orders would depend on its anisotropy and on quantum fluctuations, which are left out.", "The magnons are from linear spin-wave theory without anisotropy. The long waves' speed in the slowest direction couldn't be settled.", "The remaining notes are on the crystal's structure and ground state.", "The crystal has moments on Au, which has no U, and in our tests on such compounds the gap in r²SCAN+U+rVV10 was typically a third of HSE06's."]}, "run_times": {"this_property": ["r²SCAN+U+rVV10 single point, 6 runs (16 atoms, 48 k-points, spin-polarised): 14 to 18 s each on 4 vCPUs (Intel Xeon), summing to 97 s.", "r²SCAN+U+rVV10 single point, 14 runs (spin-polarised): from 6 s (16 atoms, 48 k-points) to 21 s (32 atoms, 24 k-points) on 16 vCPUs, summing to 2.8 min.", "UppASD, classical Heisenberg Monte Carlo temperature scan with the model's ground state and spin waves (2 spins and 8 couplings per cell, supercells of some thousands of spins): 20 s on 16 vCPUs (Intel Xeon).", "Together these used 57 vCPU-minutes."]}}